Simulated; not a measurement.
{"formula": "MoS2", "space_group": "P6_3/mmc", "property": "a dopant's or impurity's charge states, levels and formation energy", "of": {"defect": "Nb on Mo's site"}, "series": ["Guests on Mo's site in MoS2 (P6_3/mmc)", "Nb on Mo's site in different crystals"], "results": {"r²SCAN+rVV10": {"method": {"name": "r²SCAN+rVV10 supercell at one k-point, searched from several starting structures in PBEsol, corrected for its size, and set against HSE06's band edges, with the energies of the states that are stable or nearly so from a larger supercell of 114 atoms at four k-points", "program": "VASP 6.6.1 for the supercells and the alignment of the band edges, and our DFT code for the host's permittivities, gap in HSE06 and competing phases, with our own scripts for the search, the relaxations and the size correction", "known_error": "As it's run here, against 33 measured levels of 4d and 5d metals on a site (21 in Si or Ge), this method was 0.18 eV off on average, or 14% of the gap (35% at worst), and mostly too high, where guessing mid-gap is 26% off. Any that it didn't find in the gap (5) count as at its edge. That passed our mark. As it's run here, 16 levels of single donors were 0.12 eV from measured ones on average, or 39% of their mean depth. It gave no value for 4 more, which may be the harder ones. The tests of the method as it's run here weren't blind: the calculation, and our rules for which values count, were refined after results on those cases had been seen, though nothing was fitted to them. With earlier builds and no larger supercell, a blind test missed our pass mark on 20 donors, whose depths were 0.15 eV from measured ones on average (75% of the mean depth). Formation energies were checked only for 8 interstitial 3d metals in Si, and were 0.43 eV (16%) from measured ones on average, and mostly too low.", "formation_energies": "They are VASP's, all shifted by under 0.01 eV, which is our DFT code's difference from it on single points at a charge of −1, each with its own elements. That is because VASP's PAW files here are lighter."}, "values": {"host_band_gap_in_HSE06_eV": 1.48, "stable_charges": [0, -1], "further_charges_may_be_stable": true, "transition_levels": [{"charges": "0/-1", "rests_on": "a hydrogen-like model with r²SCAN's band mass", "above_valence_band_eV": 0.09, "below_conduction_band_eV": 1.39, "kind": "shallow acceptor"}], "formation_energy_with_fermi_level_at_valence_band_top_eV": {"0": 0.11, "-1": 0.2}, "formation_energy_with_fermi_level_in_mid_gap_eV": -0.54, "growth_for_these_energies": {"favours_the_defect": "most", "chemical_potentials_from_elements_at_0_K_eV": {"Nb": -3.17, "Mo": -2.47}, "in_equilibrium_with": ["solid NbS₂ from the Materials Project"]}}, "bader_charges": {"method": "Bader's partition of r²SCAN+rVV10's density in our DFT code, on VASP's structures and spins, in units of e. They are usually much smaller than formal charges.", "by_the_cell's_charge": {"−1": {"guest": 1.68, "atom_that_it_replaces": 1.32, "nearest_neighbours": [{"element": "S", "count": 6, "mean_charge": -0.75, "in_the_perfect_crystal": -0.66}]}}}, "second_code": {"method": "Our DFT code repeated the stable states in r²SCAN+rVV10 as single points on VASP's structures and spins, with its own PAW files and its own energies of the elements. It then searched each for a lower electronic state, with the spin free and the atoms held. The structures, the band edges, any change in a larger supercell and any hydrogen-like estimate are taken from the first calculation, so those aren't checked.", "formation_energy_from_the_elements_in_mid_gap": {"VASP_eV": -1.23, "dft_eV": -1.24, "difference_as_percent": -0.3}, "search_by_charge": {"−1": "It found no state more than 0.05 eV lower."}}}, "HSE06": {"method": {"name": "HSE06 supercell at one k-point, with the atoms relaxed from where r²SCAN+rVV10 left them after a search in PBEsol, and corrected for its size, with r²SCAN+rVV10's changes of energy in a larger supercell of 114 atoms at four k-points", "program": "Our DFT code, after the semilocal runs in VASP 6.6.1, with our own scripts for the search, the relaxations and the size correction", "known_error": "As it's run here, against 33 measured levels of 4d and 5d metals on a site (21 in Si or Ge), this method was 0.12 eV off on average, or 10% of the gap (32% at worst), and mostly too high, where guessing mid-gap is 26% off. Any that it didn't find in the gap (6) count as at its edge. That passed our mark. As it's run here, 19 levels of single donors were 0.10 eV from measured ones on average, or 32% of their mean depth. It gave no value for 1 more, which may be the harder ones. The tests of the method as it's run here weren't blind: the calculation, and our rules for which values count, were refined after results on those cases had been seen, though nothing was fitted to them. With an earlier build of VASP, no larger supercell and the atoms held, a blind test missed our pass mark on 20 donors, whose depths were 0.13 eV from measured ones on average (59% of the mean depth)."}, "values": {"host_band_gap_eV": 1.35, "stable_charges": [0, -1], "transition_levels": [{"charges": "0/-1", "rests_on": "a hydrogen-like model with r²SCAN's band mass", "above_valence_band_eV": 0.09, "below_conduction_band_eV": 1.26, "kind": "shallow acceptor"}]}}, "DD-RSH-CAM": {"method": {"name": "DD-RSH-CAM supercell at one k-point, with the atoms relaxed from where r²SCAN+rVV10 left them after a search in PBEsol, and corrected for its size, with r²SCAN+rVV10's changes of energy in a larger supercell of 114 atoms at four k-points", "program": "Our DFT code, after the semilocal runs in VASP 6.6.1, with our own scripts for the search, the relaxations and the size correction", "known_error": "As it's run here, against 31 measured levels of 4d and 5d metals on a site (21 in Si or Ge), this method was 0.17 eV off on average, or 13% of the gap (32% at worst), and mostly too high, where guessing mid-gap is 25% off. Any that it didn't find in the gap (6) count as at its edge. That passed our mark. It gave no value for 2 more. As it's run here, 20 levels of single donors were 0.15 eV from measured ones on average, or 50% of their mean depth, and mostly too deep. The tests of the method as it's run here weren't blind: the calculation, and our rules for which values count, were refined after results on those cases had been seen, though nothing was fitted to them. With an earlier build of VASP, no larger supercell and the atoms held, a blind test missed our pass mark on 17 donors, whose depths were 0.19 eV from measured ones on average (79% of the mean depth)."}, "values": {"host_band_gap_eV": 1.38, "stable_charges": [0, -1], "transition_levels": [{"charges": "0/-1", "rests_on": "a hydrogen-like model with r²SCAN's band mass", "above_valence_band_eV": 0.09, "below_conduction_band_eV": 1.29, "kind": "shallow acceptor"}]}}}, "agreement": "The functionals r²SCAN+rVV10, HSE06 and DD-RSH-CAM agree that this defect can turn negative (an acceptor level), and that it is stable at a charge of 0 and −1. A level counts here however deep it is, and needn't dope the crystal. Further charges may be stable in r²SCAN+rVV10. The one level that can be compared is (0/−1): r²SCAN+rVV10, HSE06 and DD-RSH-CAM make it shallow by the same hydrogen-like model, and differ by 1% of the gap. These results aren't independent: the hybrids start from r²SCAN+rVV10's structures and spins, or from each other's, and try no other charge, and r²SCAN+rVV10 takes HSE06's band edges.", "formation_energy_from_the_elements_in_mid_gap": {"about": "The guest comes from its element at 0 K, and any atom that it replaces returns to its own, so no compound limits their chemical potentials. The Fermi level is in the middle of HSE06's gap, and each method has its own lowest charge there. The elements have r²SCAN's structures and magnetic orders in each method, but for weak moments and moves worth under 0.05 eV, and any change that r²SCAN found in a larger supercell is added in each. Unless it's noted otherwise, the r²SCAN and rev-vdW-DF2 values are VASP's, shifted by our DFT code's difference from it on single points in r²SCAN. The HSE06 value comes from the same code and supercells as its levels, with no dispersion forces. The rev-vdW-DF2 value comes from single points in VASP on r²SCAN's structures and spins, at each charge within 0.5 eV of the lowest in r²SCAN. HSE06's and rev-vdW-DF2's formation energies haven't been checked against measurements. HSE06's value rests on elemental Mo and Nb, and a hybrid is poorly suited to a metal with partly filled d bands.", "r²SCAN+rVV10": {"program": "VASP, shifted towards our DFT code", "charge": -1, "energy_eV": -1.24}, "HSE06": {"program": "our DFT code", "charge": -1, "energy_eV": -1.39, "by_charge_with_fermi_level_at_valence_band_top_eV": {"−1": -0.71}}, "rev-vdW-DF2": {"program": "VASP, shifted towards our DFT code", "charge": -1, "energy_eV": -1.14}, "agreement": {"on_the_sign": "they agree", "spread_eV": 0.25, "spread_as_percent_of_the_mean_size": 20}}, "explaining_quantities": {"about": "These are for the first supercell, and the charges that came out stable, except those whose energy is only an estimate. Each functional relaxes from the last one's structure, and stops once it's predicted to gain under 8 meV more (16 in r²SCAN, after its first step), so distances may be a few hundredths of an Å off its own minimum, or still the last one's. One k-point can split bonds that should be equal, by as much as 6% for a soft centre in a narrow gap, and so a splitting of that size doesn't show a real distortion. A guest's move off its site may be false too. Orbitals are Kohn–Sham ones at the supercell's one k-point, which misses the band edges, and count from that functional's own valence-band top with no correction for the cell's charge, so they aren't transition levels. The nearest atoms needn't all be bonded.", "host_band_edges_on_r²SCAN+rVV10's_structure_with_the_mean_potentials_aligned": {"r²SCAN+rVV10": {"valence_band_top_eV": 0.0, "conduction_band_bottom_eV": 1.02}, "HSE06": {"valence_band_top_eV": -0.29, "conduction_band_bottom_eV": 1.19}}, "host_static_permittivity_in_r²SCAN_principal_values": [5.8, 14.8, 14.8], "r²SCAN+rVV10": {"moments_and_shares": "within VASP's atomic spheres", "nearest_atoms_of_the_replaced_atom_Å": {"S": [2.4, 2.4, 2.4, 2.4, 2.4, 2.41]}, "by_charge": {"-1": {"no_atom_moved_in_this_functional": true, "nearest_atoms_Å": {"S": [2.44, 2.44, 2.45, 2.45, 2.45, 2.45]}, "guest_off_its_site_Å": 0.03, "largest_move_of_a_host_atom_Å": 0.07, "the_cell's_moment_μB": 0, "highest_filled_orbital": {"eV": -0.02, "percent_on_the_guest": 7}, "lowest_empty_orbital": {"eV": 1.27, "percent_on_the_guest": 0}}}}, "HSE06": {"moments_and_shares": "Hirshfeld's and Voronoi's, in our DFT code", "nearest_atoms_of_the_replaced_atom_Å": {"S": [2.39, 2.39, 2.39, 2.39, 2.39, 2.39]}, "by_charge": {"-1": {"no_atom_moved_in_this_functional": true, "nearest_atoms_Å": {"S": [2.43, 2.43, 2.43, 2.43, 2.44, 2.44]}, "guest_off_its_site_Å": 0.03, "largest_move_of_a_host_atom_Å": 0.07, "the_cell's_moment_μB": 0, "highest_filled_orbital": {"eV": -0.03, "percent_on_the_guest": 6}, "lowest_empty_orbital": {"eV": 1.64, "percent_on_the_guest": 0}}}}, "DD-RSH-CAM": {"moments_and_shares": "Hirshfeld's and Voronoi's, in our DFT code", "nearest_atoms_of_the_replaced_atom_Å": {"S": [2.39, 2.39, 2.39, 2.39, 2.39, 2.39]}, "by_charge": {"-1": {"no_atom_moved_in_this_functional": true, "nearest_atoms_Å": {"S": [2.43, 2.43, 2.43, 2.43, 2.44, 2.44]}, "guest_off_its_site_Å": 0.03, "largest_move_of_a_host_atom_Å": 0.07, "the_cell's_moment_μB": 0, "highest_filled_orbital": {"eV": -0.02, "percent_on_the_guest": 6}, "lowest_empty_orbital": {"eV": 1.65, "percent_on_the_guest": 0}}}}}, "structure": {"host": {"relaxed_in": "r²SCAN+rVV10", "relaxed_by": "our DFT code", "cell": {"a": 3.173, "c": 12.436}, "sites": [["Mo", "2c", "1/3", "2/3", 0.25], ["S", "4f", "1/3", "2/3", 0.6249]], "starting_structure": "a measured one from the Crystallography Open Database"}, "defect_in_r²SCAN+rVV10": {"supercell_vectors_Å": [[9.52, 0.0, 0.0], [4.76, 8.244, 0.0], [0.0, 0.0, 12.436]], "the_16_nearest_atoms_from_the_guest_by_charge_Å": {"-1": [["S", -1.61, -0.93, 1.57], ["S", -1.61, -0.93, -1.58], ["S", 1.63, -0.93, 1.57], ["S", 1.63, -0.92, -1.57], ["S", 0.01, 1.88, 1.57], ["S", 0.01, 1.88, -1.57], ["Mo", -3.18, 0.0, 0.0], ["Mo", -1.59, -2.75, 0.0], ["Mo", -1.58, 2.76, 0.0], ["Mo", 1.6, -2.75, 0.0], ["Mo", 3.19, 0.0, 0.0], ["Mo", 1.59, 2.76, 0.0], ["S", 0.01, -3.65, 1.55], ["S", 0.01, -3.65, -1.55], ["S", -3.16, 1.84, 1.55], ["S", -3.16, 1.84, -1.55]]}}}, "notes": {"on all the methods": ["Charges from +1 to −1 were calculated, in a supercell of 54 atoms whose images lie 9.5 Å apart. There, at one mean-value k-point, away from Γ, VASP relaxed 23 defect structures with PBEsol, and then, with r²SCAN+rVV10, the best at each charge that the defect held. A relaxation stops, often at its first step in the second functional, once it is predicted to gain under 4 meV more in the first or 8 meV in the second (16 after its first step), and that gain is counted. One that runs out of steps may have up to 50 meV left. The size correction (after Kumagai and Oba) uses a static permittivity of 5.8 to 14.8 by axis. That correction takes the crystal as uniform, and served for the search's comparisons of sites, structures and spins in PBEsol and r²SCAN+rVV10, and for relaxation energies. For the formation energies and levels it was then replaced, in each functional and supercell, by a like correction for a Gaussian charge in a stack of dielectric slabs, one for each layer, with 0.7 Å of vacuum between them and the same overall permittivities. That includes a dipole across the nearest gap between layers, whose size was matched to the far atoms' potentials. None of the tests against measurements used the slabs. Of the structures in PBEsol, 12 began from random distortions, at charges of +1, 0 and −1. Where PBEsol left other forms near the best there, the lowest few were relaxed in r²SCAN+rVV10 too. That stage found no clearly lower state that is counted.", "Only the nearest neighbours are listed, so longer bonds may be left out.", "Every value leaves out spin–orbit coupling, which in r²SCAN+rVV10 hardly changes the host's gap.", "The host was relaxed with its symmetry kept. On a coarser k-mesh that both codes took, VASP's gap with the supercell's PAW files differs from our DFT code's in HSE06 by +0.013 eV (+0.9%), and in DD-RSH-CAM by +0.011 eV (+0.7%).", "DD-RSH-CAM's share of exact exchange comes from the electronic permittivity in r²SCAN, and wasn't made self-consistent. Fitted to the screening in the random-phase approximation on r²SCAN's bands, its inverse range is 1.39 Å⁻¹.", "The search can still miss a lower structure. In 91 settled defects of a random sample, twelve further random starting structures at each charge that they held lowered the least energy at some Fermi level by over 0.1 eV in 11, in r²SCAN's first supercell. The median of those falls was 0.4 eV (17% of the gap), and the largest 1.9 eV. Counting unstable charges too, 27 of 424 states fell by over 0.1 eV. This record's values include no such further random structures.", "To scale any error here, 0.1 eV is 6.8% of this crystal's gap in HSE06. The tests and other runs of ours that the methods' notes cite mostly used earlier builds of the programs."], "on r²SCAN+rVV10": ["Aligned by the mean electrostatic potential, HSE06's valence-band top lies 0.29 eV below r²SCAN+rVV10's, and its conduction-band bottom 0.17 eV above r²SCAN+rVV10's, whose gap is 1.02 eV with the supercell's settings. Unless it is said below, a deep level stays put while those edges move, so its depth changes by that edge's shift.", "With r²SCAN+rVV10, VASP also relaxed the states that are stable or nearly so in a larger supercell, of 114 atoms whose images lie 13.8 Å apart, and corrected them likewise. That changed their energies by −0.05 eV at 0 and −0.02 eV at −1. In that cell they and the perfect crystal were last relaxed with four k-points in place of one, which by itself changed their energies by up to 0.01 eV, except that a state with a trapped or a widely spread carrier kept one, and takes that change from a state without it. The results include those changes, while the structures are the first cell's. Any other charge takes the change of the nearest one that was repeated. Counting from the valence-band top, the first cell alone gave (0/−1) shallow, about 0.086 eV from the valence-band top by a hydrogen-like model.", "The level (0/−1) is shallow: no deeper state of its hole was found by a search that began in PBEsol, and a hydrogen-like model with a calculated band mass of 0.74 free-electron masses binds it by roughly 0.086 eV.", "At a charge of −1, it has 6 S at 2.44 Å, where Mo had 6 S at 2.40 Å.", "Each layer's mean position in its plane was held, since in a supercell one defect can make whole layers slide, as it couldn't in a large crystal. Where Nb has a partly filled d or f shell, its levels are less sure, since r²SCAN misplaces such a shell. At a charge of +1 the defect misses being stable only because an empty level with a wide orbital is taken to move with the valence-band top. If that level is really the defect's own, the defect may turn positive in the gap after all.", "With the Fermi level at the valence-band top, the formation energy is 0.62 eV at a charge of +1. By these runs that charge is never stable, and in a larger cell the defect may not keep it.", "With the Fermi level less than 1.28 eV below the conduction-band bottom its energy is below zero, so it would form until it had pushed the Fermi level back.", "The chemical potentials rest on energies at 0 K in r²SCAN+rVV10, by our DFT code, of the elements, the host and any competing phases, each relaxed within its symmetry and searched for lower magnetic states in small cells. Those phases were picked from lists of known and predicted crystals by earlier calculations and learned potentials' estimates, so one may have been missed. Unmeasured cells that seem to be only the host with a little of the guest weren't counted.", "The formation energy depends only on the difference between the two chemical potentials, and other pairs may give the same."], "on HSE06": ["Our DFT code then relaxed the perfect cell and three of the defect's structures in HSE06, on the same lattice but without dispersion forces. The perfect cell's atoms moved by up to 0.02 Å, which gained 0.14 eV, and the defect's structures were given the same moves beforehand. The valence-band top and the gap of 1.35 eV are HSE06's by our DFT code for the crystal's own cell, whose atoms were relaxed likewise, but on a k-mesh and with its symmetry kept. That narrowed the gap by 0.13 eV.", "At each structure's end our DFT code searched for a lower electronic state, with the net spin free. The atoms were held in that search, so it can miss a state that is lower only once they have moved. For the states that count it found none more than 0.03 eV lower.", "With r²SCAN+rVV10, VASP also relaxed the states that are stable or nearly so in a larger supercell, of 114 atoms whose images lie 13.8 Å apart, and corrected them likewise. That changed their energies by −0.05 eV at 0 and −0.02 eV at −1. In that cell they and the perfect crystal were last relaxed with four k-points in place of one, which by itself changed their energies by up to 0.01 eV, except that a state with a trapped or a widely spread carrier kept one, and takes that change from a state without it. HSE06 wasn't run in that cell, and its energies at those charges are given the same changes. Any other charge takes the change of the nearest one that was repeated.", "As the Fermi level rises through the gap, the defect's charge goes from 0 to −1. (0/−1) is shallow: no deeper state of its hole was found, and a hydrogen-like model with a calculated band mass of 0.74 free-electron masses binds it by roughly 0.086 eV. No positive state was found to be stable in the gap (though the crossing (+1/−1) lies only 0.13 eV inside the valence band).", "Counting from the valence-band top, the study from r²SCAN+rVV10's energies, in HSE06's gap of 1.48 eV on r²SCAN's structure, has (0/−1) shallow, about 0.086 eV from the valence-band top by a hydrogen-like model.", "At a charge of −1, it has 6 S at 2.43 Å, where Mo had 6 S at 2.39 Å.", "The defect's own relaxation in HSE06 gained 0.00 eV at +1, 0.00 eV at 0 and 0.00 eV at −1.", "Each layer's mean position in its plane was held, since in a supercell one defect can make whole layers slide, as it couldn't in a large crystal. Where Nb has a partly filled d or f shell, its levels are less sure, since its starting structures and spins come from semilocal functionals, and a hybrid too can misplace such a shell.", "A shallow level's depth isn't the hybrid's own, since the model takes the mass and permittivity that the study in r²SCAN used."], "on DD-RSH-CAM": ["Our DFT code then relaxed the perfect cell and three of the defect's structures in DD-RSH-CAM, on the same lattice but without dispersion forces. The perfect cell's atoms moved by up to 0.02 Å, which gained 0.14 eV, and the defect's structures were given the same moves beforehand. The valence-band top and the gap of 1.38 eV are DD-RSH-CAM's by our DFT code for the crystal's own cell, whose atoms were relaxed likewise, but on a k-mesh and with its symmetry kept. That narrowed the gap by 0.11 eV. DD-RSH-CAM's share of exact exchange falls from 100% at short range to 8% at long range, which is the inverse of the crystal's electronic permittivity, and is half way between at 0.3 Å. Where a band edge is made of d levels whose shell isn't full, DD-RSH-CAM's gap can be far too wide: by 1 to 3 eV in the monoxides from MnO to NiO (Liu et al., 2020, J. Phys.: Condens. Matter 32, 015502). In our tests it is 0.7 eV too wide in TiO₂, whose shell is empty, and in LiCoO₂, whose cobalt has no moment, it is 6.5 eV where HSE06 gives 4.2.", "At each structure's end our DFT code searched for a lower electronic state, with the net spin free. The atoms were held in that search, so it can miss a state that is lower only once they have moved. For the states that count it found none more than 0.03 eV lower.", "With r²SCAN+rVV10, VASP also relaxed the states that are stable or nearly so in a larger supercell, of 114 atoms whose images lie 13.8 Å apart, and corrected them likewise. That changed their energies by −0.05 eV at 0 and −0.02 eV at −1. In that cell they and the perfect crystal were last relaxed with four k-points in place of one, which by itself changed their energies by up to 0.01 eV, except that a state with a trapped or a widely spread carrier kept one, and takes that change from a state without it. DD-RSH-CAM wasn't run in that cell, and its energies at those charges are given the same changes. Any other charge takes the change of the nearest one that was repeated.", "As the Fermi level rises through the gap, the defect's charge goes from 0 to −1. (0/−1) is shallow: no deeper state of its hole was found, and a hydrogen-like model with a calculated band mass of 0.74 free-electron masses binds it by roughly 0.086 eV. No positive state was found to be stable in the gap (though the crossing (+1/−1) lies only 0.08 eV inside the valence band).", "Counting from the valence-band top, the study from r²SCAN+rVV10's energies, in HSE06's gap of 1.5 eV, has (0/−1) shallow, about 0.086 eV from the valence-band top by a hydrogen-like model.", "At a charge of −1, it has 6 S at 2.43 Å, where Mo had 6 S at 2.39 Å.", "The defect's own relaxation in DD-RSH-CAM gained 0.00 eV at +1, 0.00 eV at 0 and 0.00 eV at −1.", "Each layer's mean position in its plane was held, since in a supercell one defect can make whole layers slide, as it couldn't in a large crystal. Where Nb has a partly filled d or f shell, its levels are less sure, since its starting structures and spins come from semilocal functionals, and a hybrid too can misplace such a shell.", "A shallow level's depth isn't the hybrid's own, since the model takes the mass and permittivity that the study in r²SCAN used."]}, "run_times": ["HSE06 single point, with a search for lower states, in our DFT code (54 atoms): 192 s on 8 vCPUs (AMD EPYC).", "HSE06 relaxation, with a search for lower states, in our DFT code, 4 runs (54 atoms): 106 to 606 s each on 8 vCPUs (AMD EPYC, Intel Xeon).", "HSE06 band edges of the host in our DFT code (6 atoms): 6 s on 16 vCPUs (AMD EPYC).", "HSE06 relaxation of the host's own cell in our DFT code (6 atoms): 13 s on 8 vCPUs (AMD EPYC).", "HSE06 band edges of the host in our DFT code (6 atoms): 16 s on 8 vCPUs (Intel Xeon).", "DD-RSH-CAM single point, with a search for lower states, in our DFT code (54 atoms): 242 s on 8 vCPUs (AMD EPYC).", "DD-RSH-CAM relaxation, with a search for lower states, in our DFT code, 4 runs (54 atoms): 112 to 436 s each on 8 vCPUs (AMD EPYC).", "DD-RSH-CAM band edges of the host in our DFT code (6 atoms): 6 s on 16 vCPUs (AMD EPYC).", "DD-RSH-CAM relaxation of the host's own cell in our DFT code (6 atoms): 11 s on 8 vCPUs (AMD EPYC).", "DD-RSH-CAM band edges of the host in our DFT code (6 atoms): 17 s on 8 vCPUs (Intel Xeon).", "HSE06 single point of a reference in our DFT code, 2 runs (1 atoms): 11 to 20 s each on 8 vCPUs (AMD EPYC).", "r²SCAN+rVV10 single point, with a search for lower states, in our DFT code, 2 runs (54 atoms): 57 to 63 s each on 8 vCPUs (AMD EPYC).", "r²SCAN+rVV10 single point of a reference in our DFT code, 2 runs (1 atoms): 3 to 4 s each on 8 vCPUs (AMD EPYC)."]}